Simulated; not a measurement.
{"formula": "Cu2AsF6", "space_group": "C2/c", "property": "relaxed structure and formation energy", "method": {"name": "r²SCAN+U+rVV10 (U = 3 eV on Cu)", "program": "dft", "known_error": "On oxides, oxysalts and halides of mono- and divalent Cu in our tests, each left out of the fit of its elements' energies, it missed measured formation enthalpies by 0.02 eV per atom on average. Its competing phases and elements may have used any of our builds. Put on one zero, their energies agreed within 0.13 meV per atom in nine of ten, but about one magnetic run in fifty ended in another state."}, "notes": ["The hull is built from a list of measured and predicted phases of these elements, in the same method. Most of those were relaxed by a learned potential and then loosely by DFT, which in a few left the potential's cell as it was.", "The energies of the metals with a U, and of O₂, F₂ and Cl₂, each have a shift that is fitted to measured formation enthalpies.", "The states at the Fermi level are averaged over about 0.1 eV.", "A label such as F1 counts that element's sites, in the structure's order.", "The formation energy is relative to Cu's fitted energy, grey As and F₂'s fitted energy.", "Our list of phases has no other structure of this formula, so none was compared.", "r²SCAN+U+rVV10 can choose the wrong magnetic order, or give one to a crystal that really has none."], "caution": "Some of these results are doubtful; see the notes after them.", "structure": {"cell": {"a": 10.035, "b": 12.276, "c": 4.245, "beta": 114.56}, "sites": [["Cu", "8f", 0.1172, 0.1025, 0.1138], ["As", "4e", 0, 0.3885, 0.25], ["F", "8f", 0.0847, 0.2892, 0.1054], ["F", "8f", 0.0993, 0.0909, 0.5974], ["F", "8f", 0.1726, 0.385, 0.6909]], "relaxed_in": "r²SCAN+U+rVV10 (U = 3 eV on Cu)", "before_relaxation": {"source": "a calculated one from the Alexandria database", "space_group": "C2/c", "cell": {"a": 10.066, "b": 12.911, "c": 4.328, "beta": 113.83}, "sites": [["Cu", "8f", 0.1188, 0.1033, 0.1106], ["As", "4e", 0, 0.3866, 0.25], ["F", "8f", 0.0904, 0.29, 0.1155], ["F", "8f", 0.095, 0.0936, 0.5905], ["F", "8f", 0.1715, 0.3945, 0.6958]]}}, "values": {"formation_energy_eV_per_atom": -1.807, "energy_above_hull_meV_per_atom": 144, "band_gap_eV": 0.0, "states_at_fermi_level_per_eV_per_atom": 0.24, "unenhanced_sommerfeld_coefficient_mJ_per_K2_per_mol_of_atoms": 0.56, "density_g_per_cm3": 4.41, "volume_Å3_per_atom": 13.21, "magnetic_order": "ferromagnetic", "kind_of_order_is_decided_in_this_method": false, "net_moment_μB_per_formula_unit": 1.0, "dimensions_of_bonding": 3, "is_polar": false, "nearest_neighbours_Å": {"As–F": 1.74, "Cu–F": 1.93}, "neighbours": {"Cu": "6 F at 1.93 to 2.38 Å [CuF₆ octahedron, uneven bonds, angles 82 to 99°]", "As": "4 F (2 at 1.74 and 2 at 1.95 Å, the nearest two 91° apart)", "F1": "1 As at 1.74 Å and 1 Cu at 2.31 Å (As–F–Cu 141°)", "F2": "4 Cu at 1.98 to 2.38 Å", "F3": "1 Cu at 1.93 Å and 1 As at 1.95 Å (Cu–F–As 142°)"}, "shortest_distances_of_other_pairs_Å": {"Cu–Cu": 3.01}, "lowest_mixture_of_other_formulas": [{"formula": "CuF2", "space_group": "P2_1/c", "share_of_atoms": 0.5, "formation_energy_eV_per_atom": -1.88, "structure_is_from": "the Materials Project"}, {"formula": "AsF3", "space_group": "Pna2_1", "share_of_atoms": 0.444, "formation_energy_eV_per_atom": -2.274, "structure_is_from": "the Materials Project"}, {"formula": "Cu", "share_of_atoms": 0.056}], "energy_above_that_mixture_meV_per_atom": 144}, "notes_on_the_results": {"notes": ["DFT reaches this structure both by itself and after a learned potential has taken the relaxation's first steps. No distortion of lower symmetry was looked for, except any that an order of spins or orbitals brings, so the crystal may be unstable against one.", "Through its 6 F, Cu shares edges with 5 Cu, and corners with 2 Cu (Cu–F–Cu 168°) and 2 As. Through its 4 F, As shares corners with 4 Cu.", "The strongest bonds, judged by their lengths, form a three-dimensional network, which would be layers without the Cu–F bonds of 2.38 Å or more.", "The lowest calculated mixture of competing phases rests on the fitted energy of Cu, with which that metal's compounds are usually off by 0.1 eV for each of its atoms, and seldom by over 0.3. Alloys and other metal-rich compounds of Cu are left out in r²SCAN+U+rVV10, and one of them might lower the mixture.", "The magnetic order is undecided, since the lowest states are too close to rank with confidence.", "Occupations of the d shells' natural orbitals, out of 1 for each spin, with U = 3 eV on Cu: Cu, majority 1.00 × 3, 0.99 × 2 and minority 1.00 × 3, 0.99, 0.58.", "The electrons with a U may settle in several states, and this is the lowest that a search found in this cell.", "It has no gap, as the valence and conduction bands overlap, by at least 0.61 eV.", "The crystal comes out as a metal with its U, which suits insulators: a U favours moments, and an order of charges or orbitals that would open a gap can be missed."]}, "run_times": {"relaxation_and_ground_state": ["The learned potential PET-MAD, first guess at the structure, which DFT may not use (18 atoms): 10 s on 4 vCPUs (AMD EPYC).", "r²SCAN+U+rVV10 single point, 20 runs: from 8 s (18 atoms, 45 k-points, spin-polarised) to 53 s (72 atoms, 36 k-points, spin-polarised, light settings) on 16 vCPUs (AMD EPYC), summing to 6.9 min.", "r²SCAN+U+rVV10 single point, 2 runs (18 atoms, 24 k-points, spin-polarised, light settings): 14 s each on 4 vCPUs (AMD EPYC).", "r²SCAN+U+rVV10 search for the lowest filling of the orbitals, 3 runs (18 atoms, 18 k-points, spin-polarised, light settings): 28 s to 3.7 min each on 4 vCPUs (AMD EPYC), summing to 7.4 min.", "r²SCAN+U+rVV10 relaxation, 5 runs (spin-polarised): from 26 s (18 atoms, 72 k-points, 7 steps) to 3.3 min (18 atoms, 384 k-points, 5 steps) on 16 vCPUs (AMD EPYC), summing to 7.3 min.", "r²SCAN+U+rVV10 single point with band energies, 5 runs (18 atoms, 384 k-points, spin-polarised): from 32 s (bands at 15 k-points) to 63 s (bands at 276 k-points) on 16 vCPUs (AMD EPYC), summing to 3.4 min.", "Together these used 5.2 vCPU-hours."]}}